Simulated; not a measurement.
{"formula": "C13H9Cl2NO3S", "space_group": "P-1", "property": "effective masses", "method": {"name": "r²SCAN+rVV10 without spin–orbit coupling or phonons, as the bare bands' conductivity masses, averaged over each edge's carriers at 300 K", "program": "The DFT code and BoltzTraP2 26.3.1"}, "notes": ["A carrier's mass is the harmonic mean over directions.", "The distance to the next band is the least at one k-point, among the states within 0.1 eV of the edge.", "A density-of-states mass gives the effective density of states at 300 K, and can lie under the conductivity mass where a band isn't parabolic.", "Values are capped at 50 mₑ. A heavier mass is only rough, and the interpolation's noise can make it far too light.", "Coordinates of k are in the reciprocal axes of the conventional cell.", "The remaining notes are on the crystal's structure and ground state.", "In a crystal of molecules, the gap in r²SCAN+rVV10 was typically 35 to 45% narrower than by G₀W₀ in our tests."], "structure": {"cell": {"a": 6.22, "b": 10.296, "c": 10.804, "alpha": 79.46, "beta": 73.33, "gamma": 84.61}, "sites": [["C", "2i", 0.0081, 0.1727, 0.0219], ["C", "2i", -0.008, 0.5173, 0.7349], ["C", "2i", 0.0032, 0.3947, 0.8319], ["C", "2i", 0.1538, 0.7018, 0.1429], ["C", "2i", 0.151, 0.8126, 0.0483], ["C", "2i", 0.1638, 0.2685, 0.9988], ["C", "2i", 0.16, 0.3791, 0.9039], ["C", "2i", 0.1678, 0.8939, 0.5946], ["C", "2i", 0.2347, 0.9888, 0.6504], ["C", "2i", 0.2961, 0.7767, 0.5803], ["C", "2i", 0.4265, 0.9611, 0.694], ["C", "2i", 0.447, 0.1568, 0.3182], ["C", "2i", 0.4889, 0.7504, 0.623], ["H", "2i", 0.0107, 0.0862, 0.0956], ["H", "2i", 0.0172, 0.9097, 0.5619], ["H", "2i", 0.1394, 0.0818, 0.6606], ["H", "2i", 0.2773, 0.688, 0.1979], ["H", "2i", 0.2733, 0.8874, 0.0286], ["H", "2i", 0.2857, 0.2604, 0.0543], ["H", "2i", 0.2969, 0.4569, 0.6133], ["H", "2i", 0.3, 0.1774, 0.2823], ["H", "2i", 0.4112, 0.341, 0.3875], ["O", "2i", 0.015, 0.7066, 0.4696], ["O", "2i", 0.1571, 0.3976, 0.2463], ["O", "2i", 0.4079, 0.6157, 0.4084], ["N", "2i", 0.1654, 0.5252, 0.6208], ["S", "2i", 0.2156, 0.6587, 0.5058], ["Cl", "2i", 0.3485, 0.501, 0.879], ["Cl", "2i", 0.5106, 0.0763, 0.7671]], "relaxed_in": "r²SCAN+rVV10", "starting_structure": "a measured one from the Crystallography Open Database"}, "values": {"electron_mass_mₑ": 13, "electron_masses_by_direction_mₑ": {"at 24° from a": 6.0, "at 4° from [1−10]": 16, "at 2° from the normal to the ab plane": "over 50"}, "electron_density_of_states_mass_mₑ": 8.5, "effective_density_of_conduction_states_at_300_K_per_cm3": 6.3e+20, "conduction_bottom_at": "zone-boundary point k = (0.5, 0, 0)", "distance_to_the_next_conduction_band_eV": 0.01, "hole_mass_mₑ": 15, "hole_masses_by_direction_mₑ": {"at 4° from b": 9.0, "along a": 12, "normal to the ab plane": "over 50"}, "hole_density_of_states_mass_mₑ": 10, "effective_density_of_valence_states_at_300_K_per_cm3": 8e+20, "valence_top_at": "zone-boundary point k = (0, 0.5, 0.5)", "distance_to_the_next_valence_band_eV": 0.02}, "ground_state": {"method": "r²SCAN+rVV10", "program": "dft", "energy_above_hull_meV_per_atom": 297, "magnetic_order": "none"}, "notes_on_the_results": {"notes": ["Electrons, whose edge lies at the zone-boundary point k = (0.5, 0, 0): 6.01 mₑ at 24° from a, 16.3 at 4° from [1−10] and 190 at 2° from the normal to the ab plane, with a harmonic mean of 12.9. Their density-of-states mass, with all bands and valleys, is 8.54 mₑ. At the edge's own wavevector, the next band lies 0.09 eV higher. Among the states within 0.1 eV of the edge, that vertical distance falls to about 0.01 eV.", "Holes, whose edge lies at the zone-boundary point k = (0, 0.5, 0.5): 8.97 mₑ at 4° from b, 12.4 along a and 260 normal to the ab plane, with a harmonic mean of 15.3. Their density-of-states mass, with all bands and valleys, is 10.0 mₑ. At the edge's own wavevector, the next band lies 0.14 eV lower. Among the states within 0.1 eV of the edge, that vertical distance falls to about 0.02 eV.", "The remaining notes are on the crystal's structure and ground state.", "Its volume ends 6% smaller than in the measured structure from which it began. The calculation leaves out thermal and zero-point expansion."], "on_the_method": {"known_error": "We have no test on crystals of molecules or on bands as narrow as its electrons' and holes', whose masses depend strongly on the functional, and whose real carriers often hop as small polarons."}}, "run_times": {"this_property": ["r²SCAN+rVV10 single point with band energies, 5 runs (58 atoms, 16 k-points): from 11 s (bands at 1 k-point) to 94 s (bands at 320 k-points) on 16 vCPUs (Intel Xeon), summing to 4.2 min.", "BoltzTraP2, band interpolation and Boltzmann transport (58 atoms, 7 bands, 259 irreducible k-points): 3 s on 4 vCPUs (AMD EPYC).", "Together these used 68 vCPU-minutes."]}}